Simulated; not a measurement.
{"formula": "MnIrSi", "space_group": "P-62m", "property": "Bader charges", "method": {"name": "r²SCAN, with Bader's analysis of the density", "program": "our DFT code", "known_error": "In our tests on over 100 crystals, our DFT code's and VASP's mean charges of an element differed by 0.01 e in the median, and by about 0.3 e at most, in perchlorates, where our DFT code's match a calculation with all the electrons."}, "notes": ["Sites are numbered by element in the order of the structure's list, and are given only where an element's atoms differ by 0.05 e or more.", "A Bader charge is not an oxidation state: in a salt it's usually smaller, and in an alloy it also counts how the atoms share the space.", "Our own script averages the atoms' charges, and gives any maximum of the density on a bond between two like atoms of a non-metal or metalloid to those atoms.", "Electrons between the atoms, as in an electride, count as an atom's unless the density has a maximum there.", "The values leave out spin–orbit coupling.", "The remaining notes are on the crystal's structure and ground state.", "r²SCAN can give a metal moments that are too large, or that the real one lacks, and can choose the wrong order.", "r²SCAN's large moments on Mn made several metals' volumes over 5% too large in our tests."], "caution": "The crystal's structure or ground state is in some doubt; see the notes after the results.", "values": {"mean_charges_e": {"Mn": 0.92, "Ir": -1.62, "Si": 0.7}, "charges_of_unlike_sites_e": {"Si1": 0.92, "Si2": 0.59}, "mean_basin_volumes_Å3": {"Mn": 10.6, "Ir": 20.5, "Si": 11.0}}, "structure": {"cell": {"a": 6.344, "c": 3.624}, "sites": [["Mn", "3f", 0.4094, 0, 0], ["Ir", "3g", 0.741, 0, 0.5], ["Si", "1a", 0, 0, 0], ["Si", "2d", "1/3", "2/3", 0.5]], "relaxed_in": "r²SCAN", "starting_structure": "a calculated one from the Open Quantum Materials Database"}, "ground_state": {"method": "r²SCAN", "program": "our DFT code", "energy_above_hull_meV_per_atom": 36, "magnetic_order": "ferromagnetic"}, "notes_on_the_results": {"notes": ["The remaining notes are on the crystal's structure and ground state.", "The crystal lies 36 meV per atom above another structure of this formula, one from the Materials Project in space group Pnma."]}, "run_times": {"this_property": ["Our DFT code, r²SCAN single point with Bader charges (9 atoms, 896 k-points, spin-polarised): 2.4 min on 4 vCPUs (AMD EPYC)."]}}